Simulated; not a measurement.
{"formula": "EuCuSn2", "space_group": "Cmcm", "property": "magnetic moments under pressure", "method": {"name": "r²SCAN, from cells of slightly less and more volume with the shape and atoms relaxed, at 0 K", "program": "dft", "known_error": "In our tests of r²SCAN on three strongly magnetic metals, the net moment's fall with pressure was within 12% of the measured one in two of them, but three times too small in YFe₂, and in 29 crystals whose d ln m/d ln V was 1 or more, another meta-GGA found no magnetic order in half, and typically differed by a factor of two in the rest."}, "notes": ["The values leave out spin–orbit coupling.", "The remaining notes are on the crystal's structure and ground state.", "r²SCAN puts Eu's filled 4f levels too high, which narrows the gap of a compound of divalent Eu or closes it, and its volume can be 5% too small.", "r²SCAN can choose the wrong magnetic order in a metal."], "caution": "The crystal's structure or ground state is in some doubt; see the notes after the results.", "structure": {"cell": {"a": 4.503, "b": 19.188, "c": 4.522}, "sites": [["Eu", "4c", 0, 0.108, 0.25], ["Cu", "4c", 0, 0.3249, 0.25], ["Sn", "4c", 0, 0.4567, 0.25], ["Sn", "4c", 0, 0.7491, 0.25]], "relaxed_in": "r²SCAN", "starting_structure": "a calculated one from the Materials Project"}, "values": {"log_moment_slope_with_log_volume": 0.03, "hydrostatic_bulk_modulus_GPa": 57.2}, "ground_state": {"method": "r²SCAN", "program": "dft", "energy_above_hull_meV_per_atom": 0, "magnetic_order": "antiferromagnetic"}, "notes_on_the_results": {"notes": ["With 2% less and more volume (steps of 0.02 in ln V), and the shape and atoms relaxed, in the same magnetic order, the pressure changes by +1.22 and −1.07 GPa, which is a bulk modulus of 57.2 GPa. Each 1% of volume changes a by 0.54%, b by 0.24% and c by 0.22%.", "The integral of the spin density's size, which is 1.79 μB per atom, changes by −0.06% when squeezed and by +0.05% when stretched, so d ln m/d ln V is 0.03.", "The remaining notes are on the crystal's structure and ground state.", "Spin–orbit coupling takes the ground state's density of states at the Fermi level from 0.46 to 0.66 per eV per atom. So large a change may come from a sharp peak, and is then unreliable."]}, "run_times": {"this_property": ["r²SCAN relaxation in a fixed cell, 11 runs (16 atoms, 252 k-points, spin-polarised): from 1.8 min (3 steps) to 3.4 min (5 steps) on 16 vCPUs (AMD EPYC), summing to 26 min."]}}